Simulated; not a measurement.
{"formula": "MgZrCr", "space_group": "P4/nmm", "property": "plasma frequency and Fermi velocity", "method": {"name": "r²SCAN", "program": "The DFT code and BoltzTraP2 26.3.1", "known_error": "In our tests on 28 metals, its plasma frequencies missed the measured ones by 13% in the median and were mostly too high, most of all in the magnets Fe and FeSn, at 1.7 and 2.6 times the measured."}, "notes": ["BoltzTraP2 interpolated the bands from 3844 irreducible k-points. The sums over the Fermi surface are at 300 K, without spin–orbit coupling. The plasma frequency is Drude's, unscreened. All electrons are taken to have one mean free path λ, which isn't calculated. Correlations that make electrons heavier are left out.", "These are the figures of the magnetic order that is given, and can change much with that order.", "The remaining notes are on the crystal's structure and ground state.", "r²SCAN puts the magnetic metals Cr, Fe and Co too low in energy beside many of their compounds, so one that has been made can seem unstable, most of all where that element is among its competing phases.", "r²SCAN can give a metal moments that are too large, or that the real one lacks, and can choose the wrong order.", "r²SCAN's large moments on Cr made several metals' volumes over 5% too large in our tests."], "values": {"plasma_frequency_eV": 3.74, "rms_fermi_velocity_1e5_m_per_s": 4.51, "resistivity_times_mean_free_path_1e-16_ohm_m2": 18.0, "lowest_plasma_frequency_eV": 0.78, "highest_plasma_frequency_eV": 4.55, "resistivity_times_mean_free_path_along_best_axis_1e-16_ohm_m2": 12.3, "resistivity_times_mean_free_path_along_worst_axis_1e-16_ohm_m2": 237}, "structure": {"origin_choice": 2, "cell": {"a": 3.035, "c": 12.827}, "sites": [["Mg", "2c", 0.25, 0.25, 0.096], ["Zr", "2c", 0.25, 0.25, 0.7039], ["Cr", "2c", 0.25, 0.25, 0.4471]], "relaxed_in": "r²SCAN", "starting_structure": "a calculated one from the Alexandria database"}, "ground_state": {"method": "r²SCAN", "program": "dft", "energy_above_hull_meV_per_atom": 76, "magnetic_order": "antiferromagnetic"}, "notes_on_the_results": {"notes": ["The plasma frequency is 4.55 eV in the ab plane and 0.78 along c, with a root mean square of 3.74. On their own k-mesh, these sums have 0.52 states per eV and atom at the Fermi level.", "The resistivity times λ is 12.3 × 10⁻¹⁶ Ω m² in the ab plane and 237 along c, with a harmonic mean of 18.0."]}, "run_times": {"this_property": ["r²SCAN single point with band energies, 16 runs (12 atoms, 392 k-points, spin-polarised): from 14 s (bands at 55 k-points) to 53 s (bands at 769 k-points) on 16 vCPUs, summing to 10 min.", "BoltzTraP2, band interpolation and Boltzmann transport, 5 runs (12 atoms, 12 bands): from 6 s (55 irreducible k-points) to 22 s (1,452 irreducible k-points) on 4 vCPUs (AMD EPYC), summing to 51 s.", "BoltzTraP2, band interpolation and Boltzmann transport (12 atoms, 12 bands, 3,844 irreducible k-points): 94 s on 32 vCPUs (AMD EPYC).", "Together these used 3.6 vCPU-hours."]}}